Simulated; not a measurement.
{"material": "CaZr₀.₇₅Ti₀.₂₅O₃/YScO₃ on CaZr₀.₇₅Ti₀.₂₅O₃(001)", "family": "junctions of perovskite oxides", "design": {"substrate": "CaZr0.75Ti0.25O3", "face": "001", "first": "CaZr0.75Ti0.25O3", "second": "YScO3"}, "junction": "CaZr₀.₇₅Ti₀.₂₅O₃/YScO₃ on CaZr₀.₇₅Ti₀.₂₅O₃(001)", "structure": "perovskite", "substrate": "CaZr₀.₇₅Ti₀.₂₅O₃", "face": "(001)", "method": {"program": "dft", "version": "0.2.0 for most permittivities and relaxations of superlattices", "settings": "PAW at 520 eV. Each layer is relaxed in r²SCAN as a strained bulk crystal. Its band edges are those of a dielectric-dependent hybrid, which is PBE0 with its share of exact exchange set once to the inverse of the layer's electronic permittivity in r²SCAN. r²SCAN adds the shifts from a finer k-mesh and from spin–orbit coupling. The potentials at the atoms of an r²SCAN superlattice line up the two layers, whose middles are held while the interfaces relax, and the barriers are the mean of its two interfaces'."}, "check_against_measurements": {"summary": "The barrier for holes was compared with five measured junctions (Schafranek et al., 2011; Treske et al., 2015; Baniecki et al., 2017; Kim et al., 2019; Hoffmann et al., 2026), which are too few for a verdict. Two of the five are photoemission values that their authors think 0.3 and 0.4 eV too small, and two more junctions were left out since laboratories disagree. Its mean error was 0.58 eV in a value, more than the measured values' mean size of 0.34 eV, and 0.43 eV in a change between two junctions, which beats predicting no change (0.73 eV) only through one of the five. Two barriers calculated as 1.1 eV were measured as 0.16 and 0.30 eV, and one calculated as −0.54 eV as 0.15 eV. HSE06, which hadn't been chosen beforehand, did better on the same five, with 0.37 eV in a value and 0.16 eV in a change. The barrier for electrons did worse than predicting no change, with a mean error of 1.2 eV on six junctions, whose values were derived from valence offsets and gaps, or from tunnelling fits that their authors call underestimates (Kim et al., 2017 and 2019; Cho et al., 2021). Alloys and the gaps are unchecked.", "properties": {"barrier for holes": {"bar": "missed, with too few cases, an error in a change of 0.43 eV, against a bar of 0.35 and 0.73 for predicting no change, and an error in a value of 0.58 eV, against a bar of 0.17", "least_change_taken_as_resolved": "0.75 eV"}}, "failed": {"barrier for electrons": "an error in a change of 0.83 eV, against a bar of 0.13 and 0.27 for predicting no change"}}, "warnings": "An alloy is one small ordered cell, the interfaces are undoped, and the atoms don't vibrate. Whether a layer could be grown, or would relax its strain, separate or take another structure, is untested. Each bulk layer keeps a centre of inversion, so a ferroelectric is calculated unpolarised. The superlattice's free planes can polarise. In five junctions with a titanate, barring their moves in the plane changed the r²SCAN line-up by up to 0.05 eV. Relaxed in the DFT code's r²SCAN, eleven alloys' lattice constants lay from 0.1% below to 0.8% above the interpolated ones, so an alloy's strains can be out by that much. Two B cations in equal amounts are in rock-salt order, whose gap may be far from a random alloy's. The layers share an AO plane at one interface and a BO₂ plane at the other, and the barriers are the mean of the two. Those planes leave no charge even where the cations' valences differ, so any electron gas is left out.", "definitions": "The barrier for electrons is the second layer's conduction edge less the first's, and that for holes is the first's valence edge less the second's. Of the four methods, the last is the result, and the only one that the check against measurements speaks of. The substrate only sets the lattice in the plane. Strain is positive under tension, against a lattice that in an alloy is interpolated linearly between calculated ones.", "barriers_from_the_first_layer_into_the_second_eV": {"r²SCAN": {"electrons": 1.878, "holes": -0.409}, "HSE06": {"electrons": 1.982, "holes": -0.432}, "dielectric-dependent hybrid": {"electrons": 2.012, "holes": -0.366}, "that hybrid with spin–orbit coupling": {"electrons": 2.012, "holes": -0.363}}, "calculated_alignment": "staggered (type II)", "layers": [{"material": "CaZr₀.₇₅Ti₀.₂₅O₃", "is_an_ordered_model_of_an_alloy": true, "strains_along_the_cell_vectors_in_the_plane_percent": [0.0, 0.0], "principal_strains_in_the_plane_percent": [0.0, 0.0], "strain_along_the_growth_percent": 0.1, "mean_bonds_A": {"Zr–O": 2.091, "Ti–O": 1.987}, "mean_B_O_B_angles_degrees": {"in the plane": 147.9, "across the plane": 146.8}, "electronic_permittivity_r2scan": 4.55, "share_of_exact_exchange": 0.22, "orbitals_of_the_edges_r2scan": {"valence": {"O 2p": 0.99, "Zr 4p": 0.009}, "conduction": {"O 2p": 0.029, "Zr 4d": 0.243, "Ti 3d": 0.722}}, "gap_eV": {"r²SCAN": 3.378, "HSE06": 4.544, "dielectric-dependent hybrid": 5.0, "that hybrid with spin–orbit coupling": 4.994}, "structure_before_relaxing_A": {"symbols": ["O", "O", "O", "O", "O", "O", "O", "O", "O", "O", "O", "O", "Zr", "Zr", "Zr", "Ti", "Ca", "Ca", "Ca", "Ca"], "cell": [[5.604, 0.0, 0.0], [0.0, 5.604, 0.0], [0.0, 0.0, 7.925]], "positions": [[1.2609, 1.5411, -0.198131], [4.0629, 1.2609, 0.198131], [1.5411, 4.3431, -0.198131], [4.3431, 4.0629, 0.198131], [0.280191, 0.0, 1.98125], [2.521809, 2.802, 1.98125], [1.2609, 1.5411, 4.160631], [4.0629, 1.2609, 3.764369], [1.5411, 4.3431, 4.160631], [4.3431, 4.0629, 3.764369], [-0.280191, 0.0, 5.94375], [3.082191, 2.802, 5.94375], [0.0, 0.0, 0.0], [2.802, 2.802, 0.0], [0.0, 0.0, 3.9625], [2.802, 2.802, 3.9625], [2.802, 0.0, 1.98125], [0.0, 2.802, 1.98125], [2.802, 0.0, 5.94375], [0.0, 2.802, 5.94375]]}, "structure_after_relaxing_A": {"symbols": ["O", "O", "O", "O", "O", "O", "O", "O", "O", "O", "O", "O", "Zr", "Zr", "Zr", "Ti", "Ca", "Ca", "Ca", "Ca"], "cell": [[5.604, 0.0, 0.0], [0.0, 5.604, 0.0], [0.015463, 0.06117, 7.932696]], "positions": [[1.100503, 1.776878, 7.480304], [3.885256, 1.089056, 0.436489], [1.734208, 4.576114, 7.496207], [4.51896, 3.888292, 0.452392], [0.582124, 0.226348, 1.991253], [2.269777, 2.997637, 2.059599], [1.224892, 1.705017, 4.360788], [3.928748, 1.236534, 3.579016], [1.690716, 4.428636, 4.35368], [4.394571, 3.960153, 3.571908], [5.03734, -0.165178, 5.941443], [3.349686, 2.667533, 5.873097], [0.0, 0.0, 0.0], [2.802, 2.802, -0.0], [0.007732, 0.030585, 3.966348], [2.809732, 2.832585, 3.966348], [2.858861, -0.253132, 2.054752], [-0.052425, 2.58082, 2.049004], [2.760602, 0.314302, 5.877945], [0.067888, 3.08435, 5.883692]]}}, {"material": "YScO₃", "is_an_ordered_model_of_an_alloy": false, "strains_along_the_cell_vectors_in_the_plane_percent": [0.54, 0.54], "principal_strains_in_the_plane_percent": [0.54, 0.54], "strain_along_the_growth_percent": -0.22, "mean_bonds_A": {"Sc–O": 2.104}, "mean_B_O_B_angles_degrees": {"in the plane": 141.7, "across the plane": 136.3}, "electronic_permittivity_r2scan": 4.35, "share_of_exact_exchange": 0.23, "orbitals_of_the_edges_r2scan": {"valence": {"O 2p": 0.987, "Y 4d": 0.008}, "conduction": {"O 2p": 0.058, "Sc 3d": 0.825, "Y 4d": 0.116}}, "gap_eV": {"r²SCAN": 4.847, "HSE06": 6.094, "dielectric-dependent hybrid": 6.645, "that hybrid with spin–orbit coupling": 6.642}, "structure_before_relaxing_A": {"symbols": ["O", "O", "O", "O", "O", "O", "O", "O", "O", "O", "O", "O", "Sc", "Sc", "Sc", "Sc", "Y", "Y", "Y", "Y"], "cell": [[5.604, 0.0, 0.0], [0.0, 5.604, 0.0], [0.0, 0.0, 7.857653]], "positions": [[1.2609, 1.5411, -0.196437], [4.0629, 1.2609, 0.196437], [1.5411, 4.3431, -0.196437], [4.3431, 4.0629, 0.196437], [0.280206, 0.0, 1.964413], [2.521794, 2.802, 1.964413], [1.2609, 1.5411, 4.125263], [4.0629, 1.2609, 3.732389], [1.5411, 4.3431, 4.125263], [4.3431, 4.0629, 3.732389], [-0.280206, 0.0, 5.89324], [3.082206, 2.802, 5.89324], [0.0, 0.0, 0.0], [2.802, 2.802, 0.0], [0.0, 0.0, 3.928826], [2.802, 2.802, 3.928826], [2.802, 0.0, 1.964413], [0.0, 2.802, 1.964413], [2.802, 0.0, 5.89324], [0.0, 2.802, 5.89324]]}, "structure_after_relaxing_A": {"symbols": ["O", "O", "O", "O", "O", "O", "O", "O", "O", "O", "O", "O", "Sc", "Sc", "Sc", "Sc", "Y", "Y", "Y", "Y"], "cell": [[5.604, 0.0, 0.0], [0.0, 5.604, 0.0], [0.0, 0.0, 7.866033]], "positions": [[1.087288, 1.71979, 7.343053], [3.889288, 1.08221, 0.52298], [1.714712, 4.52179, 7.343053], [4.516712, 3.88421, 0.52298], [0.72121, 0.316689, 1.966508], [2.08079, 3.118689, 1.966508], [1.087288, 1.71979, 4.455997], [3.889288, 1.08221, 3.410037], [1.714712, 4.52179, 4.455997], [4.516712, 3.88421, 3.410037], [4.88279, -0.316689, 5.899525], [3.52321, 2.485311, 5.899525], [0.0, -0.0, 0.0], [2.802, 2.802, 0.0], [0.0, -0.0, 3.933017], [2.802, 2.802, 3.933017], [2.884522, -0.312084, 1.966508], [-0.082522, 2.489916, 1.966508], [2.719478, 0.312084, 5.899525], [0.082522, 3.114084, 5.899525]]}}], "superlattice": {"thicknesses_A": {"CaZr₀.₇₅Ti₀.₂₅O₃": 21.8, "YScO₃": 25.6}, "atoms_held": [1, 3, 6, 8, 11, 14, 17, 20, 23, 26, 29, 31, 34, 36, 39, 42, 45, 48, 51, 53, 56, 59, 63, 66, 70, 73, 76, 79, 82, 85, 89, 92, 95, 98, 102, 105, 108, 111, 115, 118], "structure_before_relaxing_A": {"symbols": ["O", "O", "O", "O", "O", "O", "O", "O", "O", "O", "O", "O", "O", "O", "O", "O", "O", "O", "O", "O", "O", "O", "O", "O", "O", "O", "O", "O", "O", "O", "O", "O", "O", "Zr", "Zr", "Zr", "Zr", "Zr", "Zr", "Zr", "Zr", "Ti", "Ti", "Ti", "Ca", "Ca", "Ca", "Ca", "Ca", "Ca", "Ca", "Ca", "Ca", "Ca", "Ca", "O", "O", "O", "O", "O", "O", "O", "O", "O", "O", "O", "O", "O", "O", "O", "O", "O", "O", "O", "O", "O", "O", "O", "O", "O", "O", "O", "O", "O", "O", "O", "O", "O", "O", "O", "O", "O", "O", "O", "Sc", "Sc", "Sc", "Sc", "Sc", "Sc", "Sc", "Sc", "Sc", "Sc", "Sc", "Sc", "Sc", "Y", "Y", "Y", "Y", "Y", "Y", "Y", "Y", "Y", "Y", "Y", "Y", "Y"], "cell": [[5.604, 0.0, 0.0], [0.0, 5.604, 0.0], [0.042523, 0.168218, 47.379521]], "positions": [[1.127563, 1.883926, 46.927129], [1.100503, 1.776878, 7.480304], [1.115966, 1.838048, 15.413], [3.900719, 1.150226, 8.369185], [3.916182, 1.211396, 16.301881], [1.761268, 4.683162, 46.943032], [1.734208, 4.576114, 7.496207], [1.749671, 4.637284, 15.428903], [4.534423, 3.949462, 8.385088], [4.549886, 4.010632, 16.317784], [0.582124, 0.226348, 1.991253], [0.597587, 0.287518, 9.923949], [0.61305, 0.348688, 17.856645], [2.269777, 2.997637, 2.059599], [2.28524, 3.058807, 9.992295], [2.300703, 3.119977, 17.924991], [1.224892, 1.705017, 4.360788], [1.240355, 1.766187, 12.293484], [1.255818, 1.827357, 20.22618], [3.928748, 1.236534, 3.579016], [3.944211, 1.297704, 11.511712], [3.959674, 1.358874, 19.444408], [1.690716, 4.428636, 4.35368], [1.706179, 4.489806, 12.286376], [1.721642, 4.550976, 20.219072], [4.394571, 3.960153, 3.571908], [4.410034, 4.021323, 11.504604], [4.425497, 4.082493, 19.4373], [5.03734, 5.438822, 5.941443], [5.052803, 5.499992, 13.874139], [3.349686, 2.667533, 5.873097], [3.365149, 2.728703, 13.805793], [3.380612, 2.789873, 21.738489], [-0.0, 0.0, -0.0], [0.015463, 0.06117, 7.932696], [0.030926, 0.12234, 15.865392], [2.817463, 2.86317, 7.932696], [2.832926, 2.92434, 15.865392], [0.007732, 0.030585, 3.966348], [0.023195, 0.091755, 11.899044], [0.038658, 0.152925, 19.83174], [2.809732, 2.832585, 3.966348], [2.825195, 2.893755, 11.899044], [2.840658, 2.954925, 19.83174], [2.858861, 5.350868, 2.054752], [2.874324, 5.412038, 9.987448], [2.889787, 5.473208, 17.920144], [5.551575, 2.58082, 2.049004], [5.567038, 2.64199, 9.9817], [5.582501, 2.70316, 17.914396], [2.760602, 0.314302, 5.877945], [2.776065, 0.375472, 13.810641], [0.067888, 3.08435, 5.883692], [0.083351, 3.14552, 13.816388], [0.098814, 3.20669, 21.749084], [1.129811, 1.888008, 23.258442], [1.129811, 1.888008, 31.124475], [1.129811, 1.888007, 38.990508], [3.931811, 1.250427, 24.304402], [3.931811, 1.250427, 32.170435], [3.931811, 1.250427, 40.036468], [3.889288, 1.08221, 0.52298], [1.757235, 4.690008, 23.258442], [1.757235, 4.690008, 31.124475], [1.757235, 4.690008, 38.990508], [4.559235, 4.052428, 24.304402], [4.559235, 4.052427, 32.170435], [4.559235, 4.052428, 40.036468], [4.516712, 3.88421, 0.52298], [0.763733, 0.484907, 25.74793], [0.763733, 0.484907, 33.613963], [0.763733, 0.484907, 41.479996], [2.123313, 3.286906, 25.74793], [2.123313, 3.286906, 33.613963], [2.123313, 3.286906, 41.479996], [1.129811, 1.888008, 28.237419], [1.129811, 1.888008, 36.103452], [1.129811, 1.888007, 43.969485], [3.931811, 1.250427, 27.191459], [3.931811, 1.250427, 35.057492], [3.931811, 1.250427, 42.923525], [1.757235, 4.690008, 28.237419], [1.757235, 4.690008, 36.103452], [1.757235, 4.690008, 43.969485], [4.559235, 4.052428, 27.191459], [4.559235, 4.052428, 35.057492], [4.559235, 4.052428, 42.923525], [4.925313, 5.455529, 21.814914], [4.925313, 5.455529, 29.680947], [4.925313, 5.455529, 37.54698], [4.925313, 5.455528, 45.413013], [3.565733, 2.653528, 29.680947], [3.565733, 2.653528, 37.54698], [3.565733, 2.653528, 45.413013], [0.042523, 0.168218, 23.781422], [0.042523, 0.168218, 31.647455], [0.042523, 0.168218, 39.513488], [2.844523, 2.970218, 23.781422], [2.844523, 2.970218, 31.647455], [2.844523, 2.970218, 39.513488], [2.802, 2.802, -0.0], [0.042523, 0.168218, 27.714439], [0.042523, 0.168218, 35.580472], [0.042523, 0.168218, 43.446505], [2.844523, 2.970218, 27.714439], [2.844523, 2.970218, 35.580472], [2.844523, 2.970217, 43.446505], [2.927045, 5.460134, 25.74793], [2.927045, 5.460134, 33.613963], [2.927045, 5.460134, 41.479996], [5.564001, 2.658134, 25.74793], [5.564001, 2.658134, 33.613963], [5.564001, 2.658134, 41.479996], [2.762001, 0.480302, 21.814914], [2.762001, 0.480302, 29.680947], [2.762001, 0.480302, 37.54698], [2.762001, 0.480302, 45.413013], [0.125045, 3.282301, 29.680947], [0.125045, 3.282301, 37.54698], [0.125045, 3.282301, 45.413013]]}, "structure_after_relaxing_A": {"symbols": ["O", "O", "O", "O", "O", "O", "O", "O", "O", "O", "O", "O", "O", "O", "O", "O", "O", "O", "O", "O", "O", "O", "O", "O", "O", "O", "O", "O", "O", "O", "O", "O", "O", "Zr", "Zr", "Zr", "Zr", "Zr", "Zr", "Zr", "Zr", "Ti", "Ti", "Ti", "Ca", "Ca", "Ca", "Ca", "Ca", "Ca", "Ca", "Ca", "Ca", "Ca", "Ca", "O", "O", "O", "O", "O", "O", "O", "O", "O", "O", "O", "O", "O", "O", "O", "O", "O", "O", "O", "O", "O", "O", "O", "O", "O", "O", "O", "O", "O", "O", "O", "O", "O", "O", "O", "O", "O", "O", "O", "Sc", "Sc", "Sc", "Sc", "Sc", "Sc", "Sc", "Sc", "Sc", "Sc", "Sc", "Sc", "Sc", "Y", "Y", "Y", "Y", "Y", "Y", "Y", "Y", "Y", "Y", "Y", "Y", "Y"], "cell": [[5.604, 0.0, 0.0], [0.0, 5.604, 0.0], [0.042523, 0.168218, 47.379521]], "positions": [[1.16651, 1.782881, 46.822502], [1.100503, 1.776878, 7.480304], [1.111521, 1.84369, 15.428372], [3.900719, 1.150226, 8.369185], [3.921389, 1.215619, 16.308909], [1.693812, 4.588588, 46.839687], [1.734208, 4.576114, 7.496207], [1.754038, 4.641819, 15.431742], [4.534423, 3.949462, 8.385088], [4.55174, 4.00981, 16.314568], [0.547624, 0.236214, 1.981038], [0.597587, 0.287518, 9.923949], [0.612296, 0.338605, 17.867907], [2.303644, 3.00531, 2.083519], [2.28524, 3.058807, 9.992295], [2.296639, 3.131616, 17.935001], [1.20898, 1.721095, 4.348712], [1.240355, 1.766187, 12.293484], [1.28944, 1.80262, 20.271127], [3.917458, 1.234054, 3.589551], [3.944211, 1.297704, 11.511712], [3.962356, 1.33502, 19.444561], [1.689132, 4.450933, 4.341551], [1.706179, 4.489806, 12.286376], [1.791961, 4.609184, 20.288399], [4.405555, 3.963914, 3.586516], [4.410034, 4.021323, 11.504604], [4.45857, 4.061072, 19.41052], [5.032376, 5.443976, 5.945731], [5.052803, 5.499992, 13.874139], [3.346978, 2.669166, 5.881686], [3.365149, 2.728703, 13.805793], [3.430288, 2.733356, 21.685982], [-0.065969, -0.020658, 0.016842], [0.015463, 0.06117, 7.932696], [0.032698, 0.117788, 15.869304], [2.817463, 2.86317, 7.932696], [2.833248, 2.92544, 15.872391], [-0.002473, 0.038529, 3.980513], [0.023195, 0.091755, 11.899044], [0.043223, 0.145989, 19.85541], [2.812898, 2.833605, 3.946292], [2.825195, 2.893755, 11.899044], [2.896928, 2.966029, 19.849739], [2.815994, 5.349851, 2.099041], [2.874324, 5.412038, 9.987448], [2.89241, 5.473189, 17.919232], [5.610559, 2.612525, 2.102722], [5.567038, 2.64199, 9.9817], [5.596621, 2.686172, 17.891064], [2.756011, 0.323926, 5.883289], [2.776065, 0.375472, 13.810641], [0.061367, 3.088603, 5.891286], [0.083351, 3.14552, 13.816388], [0.127317, 3.203393, 21.840773], [1.232925, 1.816169, 23.237847], [1.129811, 1.888008, 31.124475], [1.129185, 1.88623, 38.991395], [3.986647, 1.274697, 24.225944], [3.931811, 1.250427, 32.170435], [3.935688, 1.247331, 40.032508], [3.76254, 0.925087, 0.358012], [1.849226, 4.732633, 23.298525], [1.757235, 4.690008, 31.124475], [1.757, 4.685348, 38.98719], [4.573869, 4.063017, 24.296068], [4.559235, 4.052427, 32.170435], [4.557602, 4.051867, 40.037577], [4.63419, 3.752009, 0.384527], [0.781971, 0.482476, 25.74269], [0.763733, 0.484907, 33.613963], [0.775681, 0.476603, 41.474007], [2.127928, 3.287586, 25.726041], [2.123313, 3.286906, 33.613963], [2.124736, 3.280536, 41.481266], [1.140947, 1.879078, 28.235516], [1.129811, 1.888008, 36.103452], [1.148737, 1.858421, 43.977735], [3.951454, 1.265181, 27.136058], [3.931811, 1.250427, 35.057492], [3.955115, 1.248851, 42.908094], [1.745259, 4.673625, 28.248719], [1.757235, 4.690008, 36.103452], [1.758225, 4.670571, 43.978804], [4.557112, 4.059324, 27.174378], [4.559235, 4.052428, 35.057492], [4.565012, 4.044183, 42.919416], [4.979367, 5.538813, 21.792228], [4.921873, 5.456844, 29.674124], [4.925313, 5.455529, 37.54698], [4.931935, 5.449945, 45.39796], [3.568853, 2.648466, 29.670828], [3.565733, 2.653528, 37.54698], [3.567157, 2.644191, 45.412392], [0.105, 0.147122, 23.783256], [0.042523, 0.168218, 31.647455], [0.045489, 0.164439, 39.508441], [2.839247, 2.981284, 23.766331], [2.844523, 2.970218, 31.647455], [2.84361, 2.96677, 39.513399], [2.853652, 2.778774, 0.039117], [0.04866, 0.166656, 27.702876], [0.042523, 0.168218, 35.580472], [0.059463, 0.150241, 43.423416], [2.847113, 2.973735, 27.69921], [2.844523, 2.970218, 35.580472], [2.852371, 2.957973, 43.45026], [2.956516, 5.466698, 25.681002], [2.927045, 5.460134, 33.613963], [2.940501, 5.451538, 41.477911], [5.557482, 2.655336, 25.735751], [5.564001, 2.658134, 33.613963], [5.563341, 2.64921, 41.472749], [2.780934, 0.506025, 21.840038], [2.755531, 0.47794, 29.677413], [2.762001, 0.480302, 37.54698], [2.742043, 0.477415, 45.443789], [0.131028, 3.282404, 29.672267], [0.125045, 3.282301, 37.54698], [0.13714, 3.249999, 45.420114]]}}, "run_times": ["r²SCAN relaxation of a strained layer in the DFT code, 4 runs (20 atoms): 33 to 78 s each on 16 vCPUs (AMD EPYC, Intel Xeon).", "r²SCAN bands and permittivity of a strained layer in the DFT code, 2 runs (20 atoms): 95 to 110 s each on 16 vCPUs (AMD EPYC, Intel Xeon).", "r²SCAN, HSE06, dielectric-dependent hybrid and spin–orbit levels of a strained layer in the DFT code, 2 runs (20 atoms): 82 to 163 s each on 16 vCPUs (AMD EPYC).", "r²SCAN relaxation of the superlattice (120 atoms): 228 s on 16 vCPUs (Intel Xeon)."]}